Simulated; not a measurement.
{"series": "Selective deposition: each precursor, with no inhibitor, on two surfaces. The first is bare Mo(110), and the second is hydroxylated hexagonal La₂O₃(0001), with 10.0 OH per nm²", "what_changes": "the precursor", "about": "These values are gathered from the members' own records, and the series may have further members that aren't given here. A pair of members is compared in the methods that have both. The methods disagree on it if two put it in opposite orders, each by more than any stated margin, and it's otherwise too close to tell if one is within that margin. Signs are counted likewise. A percentage is null where the mean size is within the margin. Agreement between methods doesn't show that they're right.", "quantities": [{"quantity": "log₁₀ of the precursor's uptake on the first surface over that on the second, at 250 °C", "methods_and_checks": ["Plane-wave PAW DFT, on periodic slabs. Learned potentials quenched any glass and proposed the poses and paths, and r²SCAN+rVV10 refined the lowest, so it gives the structures, bond lengths and charges. The other functionals' energies are single points on those structures, with hybrids only where the slab has a gap. A lower pose or path may exist, and only a few sorts of first reaction were searched. Rates are by transition-state theory, with the precursor at 10 Pa, and some vibrations only estimated. They can't exceed the collisions, so methods that reach that limit agree whatever their barriers. The precursor's uptake is how often an empty site gains it for at least a second. Where the bound molecule stays that long, every collision is assumed to count, less any that a calculated saddle before that state turns back. Otherwise it's the collisions times the chance of its likeliest reaction that leaves its central atom there. It has a range where a product can fall back or carry that atom off, or where the whole molecule, if it ignored its neighbours, would fill most sites but leaves within a second, as the further step that uses that state up takes a second or no time. Where r²SCAN+rVV10 has a by-product leave within that second, its calculated exit is the further step, and gives no range. A method that gives a member such a range has no value for it, so the tallies leave it out, and can overstate the agreement. An H that splits off on a metal is assumed not to return. rev-vdW-DF2 and optB88-vdW are close kin, so their agreement shows little. A star marks what is bound to the surface, and ·H a molecule or ligand that has taken up a hydrogen. This method's transition states missed our check against measurements: r²SCAN+rVV10 put 18 of 19, mostly of small molecules on silicon and metals, lower against the gas than experiments do, and was off by 0.38 eV on average (76% of their mean size, or 3.7 decades in a rate at 250 °C), and rev-vdW-DF2 by 0.30 eV (59%). A second check judged r²SCAN+rVV10's mean errors by pass marks that we fixed beforehand. Its measurements are mostly of small molecules, and its desorptions mostly of weakly bound ones, near 200 K. The 55 free-energy barriers to desorption from metals were 22% off, mostly too high, which passes, but is no better than guessing one value for all (rev-vdW-DF2 was 30% off, mostly too low, and misses). Without Au and Ag r²SCAN+rVV10's error is 32%, which would miss. The 31 on bare oxides and graphite were 18% off, which passes (rev-vdW-DF2 was 29% off, and misses). The 20 prefactors of desorption were 1.5 decades off, mostly too high, which only just passes, but is no better than guessing one value for all. The 16 free-energy barriers to a first reaction on metals were 26% off, mostly too low, which misses (rev-vdW-DF2 was 26% off, mostly too low, and misses). The 14 free-energy barriers to a layer's decomposition on metals were 51% off, mostly too high, which misses, and is no better than guessing one value for all (rev-vdW-DF2 was 50% off, and misses). The worst was four times too high, in a perfect layer that left its fragments no free site, and 3 more layers gave no value. The 10 chances that a precursor reacts at a collision were 4.2 decades off, too high in 8, which misses, and is no better than guessing one value for all (rev-vdW-DF2 was 4.0 decades off, too high in 8, and misses). About half of those references are our estimates from the dose that saturates a face, whereas the calculation is for its best site. The 12 chances that H₂ or CH₄ reacts at a collision with a metal were 1.6 decades off, too high in 12, which passes (rev-vdW-DF2 was 1.0 decades off, too high in 10, and passes). The 43 full layers' densities were 27% off, which misses. On metals the outcome was right for 42 of 43 molecules that react on heating, and 18 of 27 that leave whole, which misses. Another 5 of its slowest cases hadn't ended. No rate was checked for a precursor of Mo, Ru or Hf, on a native oxide, or for any precursor on a layer. Such calculations failed our test of whether they predict a measured selectivity. A kinetic rule, which we fixed beforehand, turned their energies into a call of growth on one surface, on the other, or with no selectivity. It was right for 22 of 50 published cases (44%), where always saying “no selectivity” is right for 25. Of the 25 selective cases it got 6 and had 3 backwards, and it called 9 of the other 25 selective. Where all the functionals agreed it was right for 19 of 38. On 24 further cases it got 11, as does that same guess. This tests the slabs, the energies and that rule together, and says nothing of any one energy's accuracy. The simpler comparisons of rates that are given here weren't tested themselves, and neither they nor the methods' agreement should be read as a forecast of whether or where a film grows. Each surface is one small, ideal patch, which is taken to stay as it is. A rate is that of the most reactive site that was found, however scarce, so a face with few such sites can seem as reactive as one with many. Steps, grain boundaries, dirt, later reactions, the precursor's decomposition in the gas and the growth of nuclei are left out, so a ratio of first steps' rates isn't a film's selectivity."], "members": [{"member": "MoCl₅ [molybdenum pentachloride]", "note": "By r²SCAN+rVV10, on Mo(110) the precursor binds by 6.8 eV and stays, and is assumed to be taken up at every collision, which is an upper limit, as any barrier on its way in is left out. On La₂O₃ the precursor binds by 4.5 eV and stays, and is assumed to be taken up at every collision, which is an upper limit, as any barrier on its way in is left out. On La₂O₃ the face has to rearrange to reach its bound state. Its calculated uptake is within tenfold on the two by all 3 methods. It's over 1 s⁻¹ on both by all 3 methods. Its binding on Mo(110) has these doubts. The search for poses also met a reacted state (MoCl₅ → MoCl₃* + Cl* + Cl*) at about -7.7 eV in r²SCAN+rVV10, below the bound molecule and every product on the surface that is given. No path to it is given, so the molecule may be held more firmly than these values and rates suggest. Its binding on La₂O₃ has these doubts. The face has rearranged under the bound molecule, in that 1 of its La–O and 1 of its O–H bonds parted. The binding includes that, and no barrier to it was searched for.", "r²SCAN+rVV10": 0.0, "rev-vdW-DF2": 0.0, "optB88-vdW": 0.0}, {"member": "MoF₆ [molybdenum hexafluoride]", "note": "By r²SCAN+rVV10, on Mo(110) the precursor binds by 3.4 eV and stays, and is assumed to be taken up at every collision, which is an upper limit, as any barrier on its way in is left out. On La₂O₃ the precursor binds by 3.6 eV and stays, and is assumed to be taken up at every collision, which is an upper limit, as any barrier on its way in is left out. Its calculated uptake is within tenfold on the two by all 3 methods. It's over 1 s⁻¹ on both by all 3 methods. Its binding on La₂O₃ has these doubts. One of the face's protons moved to, or well towards, another atom under the bound molecule. The binding includes that, and no barrier to it was searched for.", "r²SCAN+rVV10": 0.0, "rev-vdW-DF2": 0.0, "optB88-vdW": 0.0}, {"member": "MoOCl₄ [tetrachlorooxomolybdenum]", "note": "By r²SCAN+rVV10, on Mo(110) the precursor is taken up by reacting (MoOCl₄ → MoOCl₃* + Cl*), at about 10^4 s⁻¹. On Mo(110) DFT didn't search for a barrier on the way to that path's start, so the rate may be too high. On La₂O₃ the precursor binds by 3.4 eV and stays, and is assumed to be taken up at every collision, which is an upper limit, as any barrier on its way in is left out. On La₂O₃ its bound state already has a bond far longer than in the gas, and so is partly reacted. Its calculated uptake is within tenfold on the two by all 3 methods. It's over 1 s⁻¹ on both by all 3 methods. Its binding on Mo(110) has these doubts. No bound state of the whole molecule was found. The search for poses also met a reacted state (MoOCl₄ → MoOCl* + Cl* + Cl* + Cl*) at about -8.4 eV in r²SCAN+rVV10, below the bound molecule and every product on the surface that is given. No path to it is given, so the molecule may be held more firmly than these values and rates suggest. Its reaction on Mo(110) has these doubts. Its binding on La₂O₃ has these doubts. One of the face's protons moved to, or well towards, another atom under the bound molecule. The binding includes that, and no barrier to it was searched for. The bound molecule has a bond far longer than in the gas (Mo–Cl, by 24%), so it's only loosely called whole. D3's coefficients for Mo switch near these structures, by a step of about 0.09 eV for each such atom, so HSE06-D3(BJ)'s values are less sure.", "r²SCAN+rVV10": 0.0, "rev-vdW-DF2": 0.0, "optB88-vdW": 0.0}, {"member": "MoO₂Cl₂ [dichlorodioxomolybdenum]", "note": "By r²SCAN+rVV10, on Mo(110) the precursor binds by 5.1 eV and stays, and is assumed to be taken up at every collision, which is an upper limit, as any barrier on its way in is left out. On Mo(110) its bound state already has a bond far longer than in the gas, and so is partly reacted. On La₂O₃ the precursor binds by 3.2 eV and stays, and is assumed to be taken up at every collision, which is an upper limit, as any barrier on its way in is left out. Its calculated uptake is within tenfold on the two by all 3 methods. It's over 1 s⁻¹ on both by all 3 methods. Its binding on Mo(110) has these doubts. The bound molecule has a bond far longer than in the gas (Mo–Cl, by 27%), so it's only loosely called whole. The single point of the bound molecule has a force of 0.18 eV/Å, where the run that made its structure had 0.02. That run had no spin, and the single point has moments. Its binding on La₂O₃ has these doubts. One of the face's protons moved to, or well towards, another atom under the bound molecule. The binding includes that, and no barrier to it was searched for. D3's coefficients for Mo switch near these structures, by a step of about 0.12 eV for each such atom, so HSE06-D3(BJ)'s values are less sure.", "r²SCAN+rVV10": 0.0, "rev-vdW-DF2": 0.0, "optB88-vdW": 0.0}]}, {"quantity": "the precursor's binding energy on the first clean surface less that on the second, in eV, which is negative where the first binds it more strongly", "methods_and_checks": ["Plane-wave PAW DFT, on periodic slabs. Learned potentials quenched any glass and proposed the poses and paths, and r²SCAN+rVV10 refined the lowest, so it gives the structures, bond lengths and charges. The other functionals' energies are single points on those structures, with hybrids only where the slab has a gap. A lower pose or path may exist, and only a few sorts of first reaction were searched. This method's transition states missed our check against measurements: r²SCAN+rVV10 put 18 of 19, mostly of small molecules on silicon and metals, lower against the gas than experiments do, and was off by 0.38 eV on average (76% of their mean size, or 3.7 decades in a rate at 250 °C), and rev-vdW-DF2 by 0.30 eV (59%). A second check judged r²SCAN+rVV10's mean errors by pass marks that we fixed beforehand. Its measurements are mostly of small molecules, and its desorptions mostly of weakly bound ones, near 200 K. The 55 free-energy barriers to desorption from metals were 22% off, mostly too high, which passes, but is no better than guessing one value for all (rev-vdW-DF2 was 30% off, mostly too low, and misses). Without Au and Ag r²SCAN+rVV10's error is 32%, which would miss. The 31 on bare oxides and graphite were 18% off, which passes (rev-vdW-DF2 was 29% off, and misses). The 20 prefactors of desorption were 1.5 decades off, mostly too high, which only just passes, but is no better than guessing one value for all. The 16 free-energy barriers to a first reaction on metals were 26% off, mostly too low, which misses (rev-vdW-DF2 was 26% off, mostly too low, and misses). The 14 free-energy barriers to a layer's decomposition on metals were 51% off, mostly too high, which misses, and is no better than guessing one value for all (rev-vdW-DF2 was 50% off, and misses). The worst was four times too high, in a perfect layer that left its fragments no free site, and 3 more layers gave no value. The 10 chances that a precursor reacts at a collision were 4.2 decades off, too high in 8, which misses, and is no better than guessing one value for all (rev-vdW-DF2 was 4.0 decades off, too high in 8, and misses). About half of those references are our estimates from the dose that saturates a face, whereas the calculation is for its best site. The 12 chances that H₂ or CH₄ reacts at a collision with a metal were 1.6 decades off, too high in 12, which passes (rev-vdW-DF2 was 1.0 decades off, too high in 10, and passes). The 43 full layers' densities were 27% off, which misses. On metals the outcome was right for 42 of 43 molecules that react on heating, and 18 of 27 that leave whole, which misses. Another 5 of its slowest cases hadn't ended. No rate was checked for a precursor of Mo, Ru or Hf, on a native oxide, or for any precursor on a layer. These are calculated steps on ideal slabs, and no forecast of whether or where a film grows, even where the methods agree. A rule that we built on such steps called 22 of 50 published cases of selective deposition rightly (44%), where always saying “no selectivity” gets 25."], "members": [{"member": "MoCl₅ [molybdenum pentachloride]", "note": "Its binding on Mo(110) has these doubts. The search for poses also met a reacted state (MoCl₅ → MoCl₃* + Cl* + Cl*) at about -7.7 eV in r²SCAN+rVV10, below the bound molecule and every product on the surface that is given. No path to it is given, so the molecule may be held more firmly than these values and rates suggest. Its binding on La₂O₃ has these doubts. The face has rearranged under the bound molecule, in that 1 of its La–O and 1 of its O–H bonds parted. The binding includes that, and no barrier to it was searched for.", "r²SCAN+rVV10": -2.26, "rev-vdW-DF2": -2.31, "optB88-vdW": -2.02}, {"member": "MoF₆ [molybdenum hexafluoride]", "note": "Its binding on La₂O₃ has these doubts. One of the face's protons moved to, or well towards, another atom under the bound molecule. The binding includes that, and no barrier to it was searched for.", "r²SCAN+rVV10": 0.2, "rev-vdW-DF2": 0.51, "optB88-vdW": 0.5}, {"member": "MoO₂Cl₂ [dichlorodioxomolybdenum]", "note": "Its binding on Mo(110) has these doubts. The bound molecule has a bond far longer than in the gas (Mo–Cl, by 27%), so it's only loosely called whole. The single point of the bound molecule has a force of 0.18 eV/Å, where the run that made its structure had 0.02. That run had no spin, and the single point has moments. Its binding on La₂O₃ has these doubts. One of the face's protons moved to, or well towards, another atom under the bound molecule. The binding includes that, and no barrier to it was searched for. D3's coefficients for Mo switch near these structures, by a step of about 0.12 eV for each such atom, so HSE06-D3(BJ)'s values are less sure.", "r²SCAN+rVV10": -1.89, "rev-vdW-DF2": -1.77, "optB88-vdW": -1.6}]}]}